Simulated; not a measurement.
{"formula": "Ca3In4Sn", "space_group": "Cmcm", "property": "Mössbauer parameters", "of": {"nucleus": "119Sn"}, "method": {"name": "r²SCAN", "program": "dft", "known_error": "In our tests its isomer shifts missed 27 measured ones by 0.12 mm/s on average, and its splittings were typically a quarter off, and too large for tin(II)."}, "notes": ["The parameters are for atoms at rest. Velocities are for the γ ray of 23.87 keV. The splitting has the sign of eQVzz, for the excited level's tabulated quadrupole moment Q of −132 mb (Stone, IAEA, INDC(NDS)-0833, 2021).", "The isomer shift is against CaSnO₃ or SnO₂, from the density at the nucleus by a straight line that is fitted to the measured shifts of 27 sites. How well it ranks similar crystals hasn't been tested.", "Spin–orbit coupling is left out, which can move the gradients at and beside In and Sn. In our tests it moved some heavy elements' by next to nothing, and Bi's in Bi₂Se₃ by over half."], "structure": {"cell": {"a": 4.961, "b": 11.413, "c": 15.96}, "sites": [["Ca", "4c", 0, 0.1435, 0.25], ["Ca", "8f", 0, 0.4103, 0.1107], ["In", "8f", 0, 0.1155, 0.0366], ["In", "8f", 0, 0.2931, 0.6028], ["Sn", "4c", 0, 0.8558, 0.25]], "relaxed_in": "r²SCAN", "starting_structure": "a calculated one, made by putting other elements into a structure from the Materials Project or the Crystallography Open Database and relaxing it with the learned potential PET-OMat"}, "values": {"sites": {"Sn": {"isomer_shift_mm_per_s": 1.96, "quadrupole_splitting_mm_per_s": 1.35, "Vzz_1e21_V_per_m2": -15.7, "asymmetry": 0.48, "Vzz_axis": "along a"}}}, "ground_state": {"method": "r²SCAN", "program": "dft", "energy_above_hull_meV_per_atom": 48, "magnetic_order": "none"}, "notes_on_the_results": {"notes": ["By Löwdin's projections, Sn's valence shell holds 1.39 s and 3.21 p electrons, of which the p orbital along the axis of Vzz holds 1.27 electrons, and the two across it 0.97 each on average. These counts move charge from anions to cations, so they compare only between sites with like neighbours, and to about 0.03 electron. In our tests such counts followed large changes of a gradient, but not always those of about 10%. In a few test crystals an s electron was worth about +3.6 mm/s of shift, and a p electron −0.4."]}, "run_times": {"this_property": ["r²SCAN single point with electric field gradients, 2 runs (16 atoms): 17 s (240 k-points) and 25 s (480 k-points) on 16 vCPUs.", "r²SCAN single point (16 atoms, 240 k-points): 22 s on 16 vCPUs (AMD EPYC).", "Together these used 17 vCPU-minutes."]}}